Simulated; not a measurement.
{"material": "amorphous Pr₀.₈Al₀.₂O₁.₅ on 4H-SiC", "family": "amorphous insulators on GaN and silicon carbide", "design": {"channel": "4H-SiC", "host": "Pr", "guest": "Al", "share": 0.2, "nitrogen": 0}, "what": "one cell of amorphous Pr₀.₈Al₀.₂O₁.₅", "formula": "Al8Pr32O60", "method": "Quenched from the melt with the learned potential PET-MAD, which also gave the vibrations, and relaxed with its cell in r²SCAN (our DFT code). The gap with vibrations is from one snapshot, so its difference from the gap at rest is noisy. A gap is at Γ. It passes over one filled level for every 20 anions, and up to as many empty ones that are spread over fewer than ten atoms. The optical permittivity is from r²SCAN in VASP.", "check_against_measurements": {"summary": "Barriers for holes were compared with 18 photoemission values from three groups, mostly of simple oxides on GaN. A change of insulator within one group's values was 0.63 eV off, against 1.03 eV for predicting no change, but among the metal oxides alone it was hardly better than predicting no change. Barriers for electrons failed the same check (1.6 eV off, no better than no change), and oxynitrides, the interface's own dipole and the other properties are unchecked.", "properties": {"barrier for holes": {"bar": "missed, with an error in a change of 0.63 eV, where 0.5 was allowed and predicting no change gives 1.03", "least_change_taken_as_resolved": "0.65 eV"}}, "failed": {"barrier for electrons": "an error in a change of 1.63 eV, against a bar of 0.50 and 1.60 for predicting no change"}}, "known_limit": "Against 12 measured cases on GaN and SiC, ten of this method's conduction edges were within about 0.8 eV, as often high as low. MgO's was about 3 eV too low, and that of an oxide of Al and Ti 1.5 eV too high. So a change in the barrier for electrons between insulators was no better than predicting none. Where our DFT code holds a lanthanide's 4f shell in the core, it uses pslibrary's PAW files with an added f projector. That projector was set by agreement with VASP, so a repeat in VASP isn't wholly independent.", "caveats": ["The learned potential treated Pr as La. DFT has Pr with its 4f shell in the core, so the edges leave out any 4f levels.", "By our own rule, a cell is partly crystallised if its cations' strongest Bragg peak is over half a perfect crystal's. Glassy ones have 0.15 to 0.4 of it, and some lie between.", "The hybrid's gaps of these glasses can miss those of real films by about 2 eV either way. Silica's is 9.9 eV against a measured 8.9 (Afanas'ev and Stesmans, 2000), and MgO's barriers on GaN are 2.3 eV for holes and 0.1 for electrons, against a measured 1.2 and 2.8 (Supardan and colleagues, 2019)."], "quench_ps": 13.8, "partly_crystallised": false, "density_g_cm3": 5.87, "optical_permittivity_zz": 3.876, "gap_ev": {"r2scan": 3.658, "hse06": 4.625, "dielectric_dependent_pbe0": 5.429, "dielectric_dependent_pbe0_with_vibrations": 5.184}, "cations": {"Al": {"anions_around": 4.125, "median_bond_angstrom": 1.777}, "Pr": {"anions_around": 6.594, "median_bond_angstrom": 2.449}}, "largest_force_left_ev_angstrom": 0.021, "structure_from_learned_potential": {"lattice_angstrom": [[11.829, 0.0, 0.0], [0.0, 11.829, 0.0], [0.0, 0.0, 11.829]], "sites_fractional": [["O", 0.8225, 0.6286, 0.4943], ["Pr", 0.2224, 0.6672, 0.2179], ["Pr", 0.3949, 0.5071, 0.534], ["O", 0.534, 0.5722, 0.3998], ["Al", 0.5859, 0.7802, 0.7224], ["O", 0.7278, 0.4614, 0.8657], ["Pr", 0.2516, 0.3507, 0.2886], ["Al", 0.2823, 0.1016, 0.7434], ["O", 0.7546, 0.3399, 0.5206], ["Pr", 0.0179, 0.0347, 0.8551], ["Pr", 0.5376, 0.8187, 0.0643], ["O", 0.5559, 0.4487, 0.6573], ["O", 0.8893, 0.174, 0.8275], ["O", 0.4648, 0.9998, 0.4025], ["O", 0.9065, 0.344, 0.0653], ["Pr", 0.4699, 0.5184, 0.155], ["O", 0.1865, 0.6757, 0.8482], ["O", 0.717, 0.9037, 0.4582], ["Pr", 0.2373, 0.9651, 0.2599], ["O", 0.4308, 0.2544, 0.3252], ["O", 0.5854, 0.621, 0.0304], ["Pr", 0.5908, 0.3414, 0.418], ["O", 0.0217, 0.6471, 0.3384], ["O", 0.8454, 0.799, 0.2745], ["O", 0.4054, 0.9691, 0.1575], ["O", 0.041, 0.5226, 0.5309], ["O", 0.1406, 0.4366, 0.7769], ["O", 0.8076, 0.5734, 0.1165], ["O", 0.0639, 0.3364, 0.2546], ["Pr", 0.5175, 0.2717, 0.7463], ["Pr", 0.8238, 0.8196, 0.6031], ["Pr", 0.6957, 0.0191, 0.8976], ["O", 0.3913, 0.0345, 0.6661], ["O", 0.6348, 0.4311, 0.2252], ["O", 0.6886, 0.169, 0.0726], ["O", 0.0796, 0.6915, 0.0796], ["Pr", 0.9665, 0.8716, 0.097], ["O", 0.2752, 0.5527, 0.3765], ["Pr", 0.8287, 0.186, 0.6491], ["Pr", 0.1584, 0.6994, 0.5052], ["O", 0.2808, 0.3482, 0.5074], ["O", 0.8796, 0.034, 0.0216], ["O", 0.2765, 0.6228, 0.6438], ["Pr", 0.0574, 0.1881, 0.1148], ["Al", 0.9728, 0.7881, 0.3447], ["O", 0.6949, 0.676, 0.7267], ["Pr", 0.3419, 0.1542, 0.4891], ["Pr", 0.2774, 0.3542, 0.9546], ["Al", 0.2303, 0.5558, 0.7723], ["O", 0.7101, 0.9867, 0.2086], ["Pr", 0.4666, 0.7811, 0.3909], ["Pr", 0.9634, 0.3651, 0.8713], ["O", 0.5135, 0.2187, 0.562], ["Pr", 0.0699, 0.0155, 0.5289], ["O", 0.9839, 0.8282, 0.4851], ["O", 0.6839, 0.2001, 0.3354], ["Pr", 0.3184, 0.8322, 0.7353], ["Pr", 0.7851, 0.6583, 0.9398], ["O", 0.6723, 0.903, 0.7179], ["O", 0.618, 0.7847, 0.2679], ["O", 0.0712, 0.8613, 0.2659], ["O", 0.72, 0.8354, 0.9865], ["Pr", 0.3287, 0.0591, 0.9981], ["Pr", 0.7047, 0.3683, 0.0506], ["O", 0.3534, 0.4863, 0.8182], ["O", 0.9273, 0.9921, 0.6691], ["Al", 0.9402, 0.5584, 0.4323], ["O", 0.4885, 0.7496, 0.8308], ["Pr", 0.9818, 0.5053, 0.1504], ["Al", 0.7958, 0.0879, 0.1381], ["Pr", 0.5717, 0.0111, 0.5776], ["Al", 0.0627, 0.6858, 0.9295], ["Pr", 0.7583, 0.4916, 0.6471], ["Pr", 0.5401, 0.1068, 0.2367], ["O", 0.2688, 0.4791, 0.1302], ["O", 0.6502, 0.1393, 0.7374], ["O", 0.1334, 0.998, 0.0762], ["O", 0.8761, 0.4733, 0.3294], ["Pr", 0.8777, 0.271, 0.3569], ["O", 0.9826, 0.8117, 0.9049], ["O", 0.1045, 0.2291, 0.928], ["Pr", 0.7179, 0.603, 0.294], ["O", 0.4067, 0.7035, 0.1814], ["O", 0.97, 0.5673, 0.9262], ["O", 0.2751, 0.7974, 0.3683], ["O", 0.9053, 0.1259, 0.2288], ["Al", 0.7253, 0.8807, 0.3095], ["O", 0.2276, 0.9945, 0.8319], ["O", 0.1825, 0.1496, 0.6456], ["O", 0.4932, 0.3954, 0.9899], ["O", 0.3484, 0.2019, 0.8342], ["Pr", 0.0984, 0.3464, 0.6004], ["O", 0.4965, 0.804, 0.6017], ["O", 0.9755, 0.1981, 0.5119], ["Pr", 0.5317, 0.5487, 0.8524], ["O", 0.1922, 0.868, 0.6001], ["O", 0.2689, 0.2202, 0.1123], ["O", 0.1867, 0.1042, 0.3783], ["O", 0.514, 0.9919, 0.9517], ["O", 0.9095, 0.3669, 0.6871]]}, "structure_after_r2scan": {"lattice_angstrom": [[11.947, -0.026, 0.129], [-0.026, 11.495, -0.016], [0.129, -0.016, 11.711]], "sites_fractional": [["O", 0.8416, 0.6233, 0.5166], ["Pr", 0.2204, 0.6577, 0.2015], ["Pr", 0.4133, 0.4974, 0.5359], ["O", 0.6025, 0.513, 0.4634], ["Al", 0.593, 0.7871, 0.7359], ["O", 0.7436, 0.4538, 0.8653], ["Pr", 0.2446, 0.3117, 0.283], ["Al", 0.2807, 0.0997, 0.7399], ["O", 0.7536, 0.3042, 0.5154], ["Pr", 0.0177, 0.0214, 0.8595], ["Pr", 0.5375, 0.8122, 0.054], ["O", 0.539, 0.4387, 0.6888], ["O", 0.8846, 0.1684, 0.8344], ["O", 0.4864, 0.0019, 0.4015], ["O", 0.8994, 0.3441, 0.0601], ["Pr", 0.4607, 0.5044, 0.1266], ["O", 0.1619, 0.7038, 0.8292], ["O", 0.7343, 0.9144, 0.4725], ["Pr", 0.1955, 0.9795, 0.2315], ["O", 0.4354, 0.2371, 0.3034], ["O", 0.5924, 0.6126, 0.0178], ["Pr", 0.6012, 0.3169, 0.3954], ["O", 0.0315, 0.6504, 0.3312], ["O", 0.8354, 0.7827, 0.2952], ["O", 0.3881, 0.9455, 0.1729], ["O", 0.0669, 0.5128, 0.5089], ["O", 0.1533, 0.4394, 0.7777], ["O", 0.7984, 0.5712, 0.1195], ["O", 0.0569, 0.3379, 0.2418], ["Pr", 0.5145, 0.2524, 0.7577], ["Pr", 0.8348, 0.8166, 0.6125], ["Pr", 0.7097, 0.033, 0.9123], ["O", 0.4026, 0.0424, 0.6749], ["O", 0.6091, 0.4444, 0.2246], ["O", 0.6824, 0.1703, 0.0661], ["O", 0.0767, 0.7057, 0.0815], ["Pr", 0.9177, 0.8796, 0.1094], ["O", 0.336, 0.6173, 0.4007], ["Pr", 0.8415, 0.176, 0.6497], ["Pr", 0.1768, 0.6946, 0.4986], ["O", 0.2867, 0.3491, 0.4869], ["O", 0.8728, 0.0507, 0.032], ["O", 0.2964, 0.6199, 0.6569], ["Pr", 0.0345, 0.1919, 0.098], ["Al", 0.9709, 0.7908, 0.352], ["O", 0.6846, 0.666, 0.7385], ["Pr", 0.3548, 0.1411, 0.4847], ["Pr", 0.2618, 0.3538, 0.9486], ["Al", 0.2264, 0.573, 0.7863], ["O", 0.712, 0.9833, 0.2183], ["Pr", 0.4269, 0.8092, 0.354], ["Pr", 0.9523, 0.3736, 0.8611], ["O", 0.512, 0.2247, 0.5581], ["Pr", 0.0809, 0.0085, 0.5179], ["O", 0.9999, 0.8144, 0.4958], ["O", 0.7162, 0.2141, 0.2767], ["Pr", 0.3282, 0.8304, 0.7249], ["Pr", 0.7832, 0.6541, 0.934], ["O", 0.6888, 0.9028, 0.7309], ["O", 0.6103, 0.779, 0.2883], ["O", 0.0238, 0.908, 0.2796], ["O", 0.7256, 0.8397, 0.0022], ["Pr", 0.32, 0.0483, 0.991], ["Pr", 0.7054, 0.3756, 0.0512], ["O", 0.3267, 0.5395, 0.8882], ["O", 0.945, 0.985, 0.6685], ["Al", 0.9521, 0.5594, 0.4345], ["O", 0.4925, 0.7714, 0.8494], ["Pr", 0.973, 0.5115, 0.1489], ["Al", 0.7816, 0.1149, 0.1699], ["Pr", 0.583, 0.0059, 0.5837], ["Al", 0.0519, 0.7025, 0.9314], ["Pr", 0.7377, 0.4794, 0.6295], ["Pr", 0.5304, 0.0899, 0.2037], ["O", 0.2644, 0.4627, 0.1428], ["O", 0.6597, 0.1352, 0.7368], ["O", 0.1118, 0.9948, 0.051], ["O", 0.8758, 0.4779, 0.335], ["Pr", 0.8957, 0.2719, 0.3616], ["O", 0.9552, 0.8172, 0.9103], ["O", 0.0975, 0.2408, 0.9144], ["Pr", 0.7115, 0.5984, 0.3085], ["O", 0.4045, 0.6959, 0.1652], ["O", 0.9714, 0.5713, 0.9324], ["O", 0.2316, 0.8105, 0.3297], ["O", 0.9128, 0.1198, 0.2366], ["Al", 0.7193, 0.8775, 0.3259], ["O", 0.2245, 0.9865, 0.8238], ["O", 0.1952, 0.1473, 0.6332], ["O", 0.4907, 0.3793, 0.9629], ["O", 0.3372, 0.1975, 0.8415], ["Pr", 0.1099, 0.3417, 0.6007], ["O", 0.5052, 0.8134, 0.6177], ["O", 0.9927, 0.1943, 0.5123], ["Pr", 0.5171, 0.5536, 0.8472], ["O", 0.2307, 0.877, 0.5685], ["O", 0.2538, 0.1962, 0.1085], ["O", 0.1954, 0.1188, 0.3675], ["O", 0.5162, 0.015, 0.99], ["O", 0.9123, 0.3703, 0.6722]]}, "run_times": ["r²SCAN and HSE06 on the channel's crystal in our DFT code (8 atoms): 8 s on 16 vCPUs (Intel Xeon).", "melt, quench and vibrations of the glass with PET-MAD, 6 runs (100 atoms): 2,205 to 2,374 s each on 4 vCPUs (AMD EPYC).", "r²SCAN relaxation of the glass in our DFT code, 6 runs (100 atoms): 181 to 1,459 s each on 16 vCPUs (AMD EPYC, Intel Xeon).", "levels of the glass in our DFT code, once with HSE06 and twice with dielectric-dependent PBE0, 6 runs (100 atoms): 278 to 537 s each on 16 vCPUs (AMD EPYC, Intel Xeon).", "melt and quench of the insulator on the channel with PET-MAD, 10 runs (270 atoms): 1,106 to 2,101 s each on 16 vCPUs (AMD EPYC).", "r²SCAN relaxation of the stack in our DFT code, 10 runs (366 atoms): 326 to 868 s each on 16 vCPUs (Intel Xeon)."]}